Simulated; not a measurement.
{"property": "binding of a point defect to a dislocation", "host": "GaP", "host_structure": "zinc-blende", "dislocation": "perfect 60° dislocation", "burgers_vector": "1/2⟨110⟩, 3.86 Å long", "line": "⟨110⟩", "glide_plane": "{111}", "core": "P core", "form": "glide set, with a 5/7 ring and a single period (rings as seen along the line)", "defect": "C in place of Ga", "series": ["Substitutes for Ga, and its vacancy, at the perfect 60° dislocation (P core) in GaP, by defect", "C in place of Ga at the dislocations of GaP, by dislocation"], "definition": "The defect's energy in the perfect crystal less that at its best place found at the core, each over the same cell without it, so that a positive value means attraction. The defect is defined by the atoms added and removed, and may take any shape. The main value has the Fermi level at the middle of each method's own gap, and on each side the charge that HSE06 makes stable there, among those found. The cores' own bands keep their filling. The guest has left its site and is bonded to Ga, as when it changes places with a neighbour, both at the core and in the perfect crystal. No start had the guest and that neighbour far apart, which may be lower still.", "cell": "A periodic cell of 576 atoms, 15.4 Å long along the line, has two straight dislocations of opposite sign. Each lies 19 Å from the nearest other, and the cell was strained to cancel its mean stress, except along the line. They were begun undissociated, and the cell is too small for widely split partials. The two cores are chemically unlike, and can carry opposite charges, which shifts each one's electrostatic potential. One dislocation takes the defect.", "method": "Plane-wave PAW DFT in our DFT code, at 0 K, with no vibrations or spin–orbit coupling. Every run has a cutoff of 330 eV (the middle of its fade, and below the program's default for many elements) and Gaussian smearing of 0.01 eV. r²SCAN relaxed the structures, at its own lattice. The values in HSE06 and a dielectric-dependent r²SCAN hybrid (10.7% exact exchange, which is 1/ε∞ in r²SCAN) are single points on those. Each supercell's energy follows our DFT code's search for lower electronic states, magnetic ones included. The reference is a perfect supercell of 576 atoms with the same length along the line. Forces are under 0.02 eV/Å, at the k-point (¼, ¼, ¼). Charged cells have Kumagai and Oba's correction, with r²SCAN's static permittivity (a mean of 11.4), and the two cells are aligned by the potential at the atoms farthest from the cores. A charge counts only where our own test finds its carriers bound to the defect, and not spread through the cell or along a core. A carrier that only a hybrid's own relaxation would trap is missed.", "search": "At the core the learned potential PET-MAD made 57 relaxations, from unlike sites and from random leaps. At each charge of the main search another learned potential relaxed 37 starts. DFT relaxed 31 structures: the lowest of those and some sites picked for their strain or bonding, and at other charges its own lowest and some with a bond opened, and some in which the guest had changed places with a neighbour, on selected bonds only. The perfect crystal was searched likewise, with 12 in DFT, some from such a change of places.", "known_errors": "This kind of calculation missed its small check against measurements. In Si, r²SCAN binds neutral O 44% and neutral B 90% more strongly than measured, and neutral Au 53% more weakly, though measurements average over sites. A weaker check of sites, mostly against images of nitride alloys, passed with 9 of 10: in eight cases in GaN, AlN and diamond (four from one experiment) r²SCAN puts the solute on the observed side of the core, as its size alone would, and in GaN it picks the dislocation that gathers more Al, but not the one that gathers more Mg. Binding energies in other hosts, and the charge levels, are unchecked. In 15 repeats, a cell with 1.8 times the atoms changed r²SCAN's binding by 0.025 eV (3%) on average, and by up to 0.08 eV (20%) for a charged dopant in GaAs. In 5, a longer line changed it by 0.016 eV (1%) on average. In 29 random cases, two searches from different seeds, one twice as wide and neither with exchanges of atoms, gave main values within 0.05 eV in 25. For a vacancy and an interstitial in SiC they differed by 0.6 and 0.7 eV (19 and 66%). In 6 cases the energy at some charge differed by over 0.1 eV, so the other charges and the levels are less sure. On 67 bindings in 14 semiconductors, r²SCAN in VASP differed by 0.024 eV (2%) on average, and at most by 0.18 eV (43%), for Cu in InP. That leaves out five in which VASP ended in another spin state, and those in which it gave no value. In 58 tests of r²SCAN, PBEsol and RPBE on small cells, these settings gave forces within 0.5% of those at 600 eV with the default cores.", "doubts": ["A charged defect's binding here includes the electrostatic potential of a charged line, which depends on the distance to the other core, and in a real crystal on its screening."], "charge": {"at_the_core": 1, "in_the_perfect_crystal": 1}, "binding_energy_eV": {"r²SCAN": 1.88, "HSE06": 1.95, "dielectric-dependent r²SCAN hybrid": 1.96}, "agreement": "All find attraction. They span 0.08 eV, or 4% of their mean size.", "by_charge": {"+1": {"r²SCAN at the core": "1 P + 3 Ga at 1.78–2.13 Å, 0.0 μB", "r²SCAN in the perfect crystal": "1 P + 3 Ga at 1.82–2.14 Å, 0.0 μB", "binding_eV": {"r²SCAN": 1.88, "HSE06": 1.95}}, "0": {"r²SCAN at the core": "3 P at 1.84–1.86 Å, 1.0 μB, but not stable while the clean core is neutral, so the core itself may hold these carriers", "r²SCAN in the perfect crystal": "1 P + 3 Ga at 1.83–2.12 Å, 1.0 μB"}, "−1": {"r²SCAN at the core": "3 P at 1.76–1.84 Å, 0.0 μB, but not stable while the clean core is neutral, so the core itself may hold these carriers", "r²SCAN in the perfect crystal": "3 P at 1.82–1.83 Å, 0.0 μB"}, "−3": {"r²SCAN at the core": "changes the other dislocation's bonds, probably by passing carriers to it", "r²SCAN in the perfect crystal": "not calculated"}}, "charge_levels": {"about": "Transitions between the charges that count, in eV above the perfect crystal's valence edge, so with no shallow, hydrogen-like ones. HSE06 has only the charges that r²SCAN makes stable, or nearly so, in or near its gap, at the core or in the crystal. The core's are given only within the window in which the clean core stays neutral, as judged by the clean array's bands and by opening or forming a bond to trap two carriers, with like trials of one. Here it's narrowed by a deeper trap, which separate runs found by relaxing a guest's charged form without the guest.", "r²SCAN": {"crystal's_gap": 1.85, "in_the_perfect_crystal": {"+1/0": 1.11, "0/−1": 1.2}, "window": [0.46, 1.11], "at_the_core": "none found", "binding_eV_with_the_Fermi_level_at_the_window's_ends": [1.88, 1.88]}, "HSE06": {"crystal's_gap": 2.23, "in_the_perfect_crystal": {"+1/−1": 1.46}, "window": [0.76, 1.51], "at_the_core": "none found", "binding_eV_with_the_Fermi_level_at_the_window's_ends": [1.95, 1.85]}}, "by_place": {"about": "r²SCAN's binding at each unlike place that it relaxed, with the charge +1 there and in the perfect crystal. In the crystal the guest has changed places with a neighbour, so a place where it has kept its site is omitted, unless that is the best. Where the guest has left its site, x and y are its own, and the volume is that site's.", "columns": ["x from the core's middle (Å)", "y", "the clean site's volume (% over the crystal's)", "nearest atoms", "binding (eV)"], "rows": [[-0.6, -3.4, -6.5, "1 P + 3 Ga at 1.78–2.13 Å", 1.88], [2.3, -3.3, -6.5, "1 P + 3 Ga at 1.80–2.11 Å", 1.52], [-0.8, -3.4, -5.2, "1 P + 3 Ga at 1.76–2.14 Å", 1.48], [2.3, -3.3, -6.5, "1 P + 3 Ga at 1.80–2.13 Å", 1.46], [0.9, -0.8, -6.5, "2 P + 1 Ga at 1.73–2.01 Å", 1.37], [2.6, -3.3, -2.2, "1 P + 3 Ga at 1.78–2.13 Å", 1.01], [-1.2, -0.6, -5.2, "2 P + 2 Ga at 1.83–2.15 Å", 0.87], [4.3, -0.5, -2.2, "1 P + 2 Ga at 1.69–2.01 Å", 0.63], [-1.2, -0.3, -1.5, "2 P + 2 Ga at 1.84–2.13 Å", 0.59], [-1.2, -0.3, -1.5, "2 P + 2 Ga at 1.80–2.17 Å", 0.4]]}, "structures_in_r²SCAN": {"about": "Of the main states. Atoms are given in Å from the guest, with z along the line, and at the core y normal to {111}. The crystal's nearest neighbours are 2.36 Å apart. A Löwdin charge depends on its basis, and suits only a comparison of the two places.", "clean_core": {"period_ang": 3.86, "in_7.71_ang_of_line": {"rings_of_3_4_5_or_7_atoms": {"5": 2, "7": 6}, "atoms_without_their_four_usual_neighbours": {"P bonded to 2 Ga and 1 P": 2, "P bonded to 3 Ga and 1 P": 2}}, "shortest_and_longest_bonds_ang": {"Ga–P": [2.29, 2.52], "P–P": [2.21, 2.21]}, "least_and_greatest_bond_angle_deg": [85, 137]}, "at_the_core": {"ang_from_the_core's_middle": 3.5, "side": "the extra half-plane's (compressed)", "clean_site's_Voronoi_volume_percent_over_the_crystal's": -6.5, "clean_site's_neighbours": {"P": 4}, "electron's_potential_energy_at_the_clean_site_over_the_far_atoms'_eV": 0.42, "nearest_atoms": "1 P + 3 Ga at 1.78–2.13 Å", "ang_off_its_site": 2.1, "host_atoms_that_moved_over_0.3_bonds": 1, "Lowdin_charge_e": -0.77, "moment_added_to_the_cell_muB": 0.0, "charge_correction_eV": 0.07, "shape": "The guest has left its site and is bonded to Ga, as when it changes places with a neighbour. The clean site is the one that it has left.", "atoms": ["C 0.00 0.00 0.00", "P 1.63 0.68 -0.20", "Ga -1.03 0.70 -1.60", "Ga -0.13 -2.03 -0.03", "Ga -0.93 0.74 1.77", "P 1.38 2.88 -0.34", "P 2.86 0.12 1.57", "P -0.54 3.02 -1.40", "P 2.84 0.07 -2.04", "P 0.87 -3.00 1.84", "P -3.29 0.16 -1.68", "P 0.88 -3.02 -1.95", "P -2.32 -2.89 0.07", "P -0.23 -0.04 -3.72", "P -3.21 0.19 2.06", "P -0.22 -0.03 3.86", "P -0.50 3.05 2.34", "Ga 3.04 -2.25 1.67", "Ga 1.85 0.91 3.65"]}, "in_the_perfect_crystal": {"nearest_atoms": "1 P + 3 Ga at 1.82–2.14 Å", "ang_off_its_site": 2.14, "host_atoms_that_moved_over_0.3_bonds": 1, "Lowdin_charge_e": -0.74, "moment_added_to_the_cell_muB": 0.0, "charge_correction_eV": 0.07, "shape": "The guest has left its site and is bonded to Ga, as when it changes places with a neighbour.", "atoms": ["C 0.00 0.00 0.00", "P 0.00 -1.81 0.00", "Ga 1.96 0.84 0.00", "Ga -0.98 0.84 -1.70", "Ga -0.98 0.84 1.70", "P -2.07 -2.80 0.00", "P 1.04 -2.80 1.80", "P 1.04 -2.80 -1.80", "P -3.28 0.24 -1.90", "P 3.28 0.24 -1.90", "P -3.28 0.24 1.90", "P 3.28 0.24 1.90", "P 0.00 0.24 -3.80", "P 0.00 0.24 3.80", "P -1.08 3.25 1.88", "P -1.08 3.25 -1.88", "P 2.17 3.25 0.00"]}}, "run_times": ["r²SCAN relaxation of the host alone in the dipole's cell, with a search for lower electronic states, in our DFT code (576 atoms): 45 s on one H100.", "a search of a defect's sites and shapes, with the learned potential PET-MAD, 2 runs (576 atoms): 317 to 358 s each on 16 vCPUs (AMD EPYC 9755).", "r²SCAN relaxation of the defect in the dipole's cell, with a search for lower electronic states, in our DFT code, 31 runs (576 atoms): 44 to 246 s each on one H100.", "relaxations with a learned potential, and not DFT, 8 runs (576 atoms): 5 to 12 s each on one shared H100.", "r²SCAN relaxation of the host after the guest has left, in the dipole's cell, with a search for lower electronic states, in our DFT code, 4 runs (576 atoms): 48 to 64 s each on one H100.", "HSE06 single point of the defect in the dipole's cell, with a search for lower electronic states, in our DFT code, 2 runs (576 atoms): 87 to 94 s each on one H100.", "HSE06 single point of the host alone in the dipole's cell, with a search for lower electronic states, in our DFT code (576 atoms): 85 s on one H100.", "r²SCAN relaxation of carriers that the clean core traps, in the dipole's cell, with a search for lower electronic states, in our DFT code, 8 runs (576 atoms): 46 to 149 s each on one H100.", "HSE06 single point of carriers that the clean core traps, in the dipole's cell, with a search for lower electronic states, in our DFT code, 2 runs (576 atoms): 87 to 97 s each on one H100.", "dielectric-dependent r²SCAN hybrid single point of the defect in the dipole's cell, with a search for lower electronic states, in our DFT code (576 atoms): 116 s on one H100.", "dielectric-dependent r²SCAN hybrid single point of the host alone in the dipole's cell, with a search for lower electronic states, in our DFT code (576 atoms): 116 s on one H100.", "r²SCAN relaxation of the host alone in the perfect supercell, with a search for lower electronic states, in our DFT code (576 atoms): 35 s on one H200.", "r²SCAN relaxation of the defect in the perfect supercell, with a search for lower electronic states, in our DFT code, 12 runs (576 atoms): 42 to 150 s each on one H100.", "HSE06 single point of the defect in the perfect supercell, with a search for lower electronic states, in our DFT code, 3 runs (576 atoms): 86 to 100 s each on one H100.", "HSE06 single point of the host alone in the perfect supercell, with a search for lower electronic states, in our DFT code (576 atoms): 79 s on one H200.", "dielectric-dependent r²SCAN hybrid single point of the defect in the perfect supercell, with a search for lower electronic states, in our DFT code (576 atoms): 120 s on one H100.", "dielectric-dependent r²SCAN hybrid single point of the host alone in the perfect supercell, with a search for lower electronic states, in our DFT code (576 atoms): 112 s on one H200."]}